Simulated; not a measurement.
{"fragment": "CH2CHNH2", "formula": "C2H5N", "face": "Ni₂Al₃(10-11)", "about": "Part of a network of reactions for the thermal atomic layer deposition of Ni2Al3 on itself. The slab was cut from the crystal at rev-vdW-DF2's lattice (a = 4.023, c = 4.895 Å), and is 8.5 Å thick, with its lowest 56% of atoms held and Al outermost. In rev-vdW-DF2 it had the lowest surface energy of 27 endings of 9 low-index faces that aren't polar, each in its smallest cell, at chemical potentials midway between those of the film's equilibria with its two neighbouring solids. In rev-vdW-DF2's tests of this slab with Cl, CO and an adatom, a finer k-mesh than the energies' moved an energy of adsorption by up to 0.01 eV (0.9%), a wider cell (where the site was the same) by 0.01 eV (0.9%), and more held layers by 0.04 eV (2.9%), where the percentages are of those energies' mean size.", "method": "Plane-wave PAW DFT. rev-vdW-DF2 made the structures and vibrations, from starts that learned potentials proposed, and r²SCAN+rVV10, optB88-vdW and RPBE are single points on those structures. optB88-vdW is close kin to rev-vdW-DF2, so their agreement shows little, and RPBE has no dispersion, so it binds large fragments too weakly. A star marks what is adsorbed. Each fragment is alone in its cell on a clean face, where a film that grows is crowded and rough. Energies are electronic, with no zero-point energy unless they say so. The slab is Al60Ni30, with its lowest 50 atoms held, in a cell of 1.21 nm² by 25 Å, with a dipole correction. Its k-mesh is 2×2 shifted for structures and 3×3 for energies, which are extrapolated from a Gaussian smearing of 0.2 eV. Each energy had a search for lower electronic states. rev-vdW-DF2's also tested for a magnet, and the other methods have spin only where it found one. Free molecules and solids were relaxed in rev-vdW-DF2 too, in cells and meshes of their own, and each method has one cutoff for them and the slab. Atoms count as bonded within 1.22 times the sum of their covalent radii plus 0.1 Å, and hollows of different stacking aren't told apart. Wavenumbers are with the slab held still, so by the reduced mass the stretch of a bond to one of its atoms is too low, by up to about half where that atom is much the lighter.", "search": "The learned potential PET-MAD relaxed 112 starts, which were made by docking it at random sites. It then tried 64 changes to the lowest. Another learned potential relaxed 144 more starts. DFT relaxed 3 of the proposed structures.", "known_errors": ["Against 9 binding energies of H, O and small molecules on Ru, Rh and Ir, derived from measurements, the mean absolute error was 0.33 eV (29% of the mean size) in rev-vdW-DF2, 0.49 (43%) in r²SCAN+rVV10, 0.33 (29%) in optB88-vdW and 0.29 (25%) in RPBE. In rev-vdW-DF2, all of them were too strong. RPBE's error is mostly that of NH₃ and two alkanes, which it binds too weakly or not at all. In rev-vdW-DF2, 7 differences between them of over 0.2 eV (0.61 on average) were 25% off, and 100% had the right sign. So rev-vdW-DF2 missed our pass mark (0.2 eV and 25%, with differences under 50% off and 85% right in sign). Trends between faces are barely tested. No measured case had a halogen, a precursor or a large ligand, or was on Mo or a compound.", "A random 75 early fragments were searched again, about three times as hard and from another seed. In rev-vdW-DF2 that found a state over 0.1 eV lower (3% of a mean formation energy) in 6 of them, by at most 0.8 eV. The larger ones among them had had about 50 to 65 starts on PET-MAD, where later ones have 112."], "adsorption_energy_eV": {"reaction": "CH2CHNH2(g) → CH2CHNH2*", "rev-vdW-DF2": -2.29, "r²SCAN+rVV10": -2.48, "optB88-vdW": -2.35, "RPBE": -1.54, "range": "0.94 eV, 43% of their mean size (0.19 eV without RPBE)", "signs": "agree"}, "formation_energy_eV": {"reaction": "2 CH4(g) + NH3(g) → CH2CHNH2* + 3 H2(g)", "rev-vdW-DF2": 0.5, "r²SCAN+rVV10": 0.65, "optB88-vdW": 0.41, "RPBE": 1.48, "range": "1.07 eV, 141% of their mean size (0.24 eV without RPBE)", "signs": "agree"}, "desorption": {"about": "Whole, by detailed balance with an ideal gas, assuming that every collision sticks with no barrier, on 15 sites a nm². It may react sooner. The adsorbate's atoms vibrate harmonically on a rigid slab, with imaginary modes and those under 50 cm⁻¹ raised to that, which understates the entropy of what is loosely bound.", "°C": [200, 300, 400], "rev-vdW-DF2_zero_point_change_on_adsorbing_eV": 0.05, "free_energy_of_adsorption_at_10_Pa_eV": {"rev-vdW-DF2": [-0.88, -0.6, -0.31], "r²SCAN+rVV10": [-1.08, -0.79, -0.5], "optB88-vdW": [-0.95, -0.66, -0.37], "RPBE": [-0.13, 0.16, 0.44]}, "log10_rate_constant_per_s": {"rev-vdW-DF2": [-5.3, -1.2, 1.7], "r²SCAN+rVV10": [-7.4, -2.9, 0.3], "optB88-vdW": [-6.0, -1.7, 1.2], "RPBE": [2.7, 5.4, 7.3], "range": [10.1, 8.3, 7.0], "range_without_RPBE": [2.1, 1.7, 1.4]}}, "in_rev-vdW-DF2": {"bonded": "C to 1 Al (×2); N to 1 Al", "bonds_to_the_slab_Å": {"C1–Al(s)": [2.05], "C4–Al(s)": [2.05], "N6–Al(s)": [2.05]}, "own_bonds_Å": {"C1–H2": 1.11, "C1–H3": 1.1, "C1–C4": 1.54, "C4–H5": 1.1, "C4–N6": 1.53, "N6–H7": 1.03, "N6–H8": 1.03}, "bader_charge_e": -1.46, "bader_charges_e": {"C1": -0.61, "H2": -0.04, "H3": -0.01, "C4": -0.31, "H5": -0.02, "N6": -1.18, "H7": 0.35, "H8": 0.36}, "work_function_eV": {"clean": 3.87, "with_it": 3.49}, "largest_move_of_a_slab_atom_Å": 0.32, "wavenumbers_cm-1": "124 171 210 363 389 437 530 568 591 808 943 960 1045 1066 1127 1187 1294 1369 1542 2870 2911 2944 3265 3366", "poses_and_their_eV_above_it_on_the_structures_mesh": [["C to 1 Al (×2); N to 1 Al", 0.0], ["C to 1 Al (×2); N to 1 Al", 0.21], ["C to 1 Al (×2); N to 1 Al", 0.46]], "structure_Å": "C1 0.00 0.00 2.12; H2 0.33 0.85 2.75; H3 0.35 -0.91 2.64; C4 -1.53 -0.08 2.01; H5 -1.97 -0.64 2.85; N6 -2.18 1.31 2.02; H7 -1.66 1.94 2.64; H8 -3.11 1.21 2.44; Al(s) 0.83 0.01 0.25; Al(s) -1.95 -0.86 0.16; Al(s) -2.43 2.05 0.12"}, "run_times": ["a search for a fragment's poses with the learned potential PET-MAD (98 atoms): 580 s on 16 vCPUs (AMD EPYC).", "relaxations with a learned potential, and not DFT (98 atoms): 19 s on one shared H100.", "rev-vdW-DF2 relaxation of a slab, 4 runs (90 to 98 atoms): 31 to 274 s each on 16 vCPUs (AMD EPYC, Intel Xeon).", "rev-vdW-DF2 single point on a slab, with a search for lower electronic states, 3 runs (90 to 98 atoms): 43 to 650 s each on 16 vCPUs (AMD EPYC, Intel Xeon).", "r²SCAN+rVV10 single point on a slab, with a search for lower electronic states, 2 runs (90 to 98 atoms): 135 to 283 s each on 16 vCPUs (AMD EPYC, Intel Xeon).", "optB88-vdW single point on a slab, with a search for lower electronic states, 2 runs (90 to 98 atoms): 32 to 44 s each on 16 vCPUs (AMD EPYC).", "RPBE single point on a slab, with a search for lower electronic states, 2 runs (90 to 98 atoms): 35 to 42 s each on 16 vCPUs (AMD EPYC).", "rev-vdW-DF2 force constants of an adsorbate by finite differences in the DFT code, 2 runs (98 atoms): 576 to 1,056 s each on 16 vCPUs (Intel Xeon)."]}